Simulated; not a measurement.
{"material": "amorphous Ti₀.₆Be₀.₄O₁.₃₇N₀.₁₅ on GaN", "family": "amorphous insulators on GaN and silicon carbide", "design": {"channel": "GaN", "host": "Ti", "guest": "Be", "share": 0.4, "nitrogen": 0.1}, "what": "one cell of amorphous Ti₀.₆Be₀.₄O₁.₃₇N₀.₁₅", "formula": "Be18Ti27N6O63", "method": "Quenched from the melt with the learned potential PET-MAD, which also gave the vibrations, and relaxed with its cell in r²SCAN (our DFT code). The gap with vibrations is from one snapshot, so its difference from the gap at rest is noisy. A gap is at Γ. It passes over one filled level for every 20 anions, and up to as many empty ones that are spread over fewer than ten atoms. The optical permittivity is from r²SCAN in VASP.", "check_against_measurements": {"summary": "Barriers for holes were compared with 18 photoemission values from three groups, mostly of simple oxides on GaN. A change of insulator within one group's values was 0.63 eV off, against 1.03 eV for predicting no change, but among the metal oxides alone it was hardly better than predicting no change. Barriers for electrons failed the same check (1.6 eV off, no better than no change), and oxynitrides, the interface's own dipole and the other properties are unchecked.", "properties": {"barrier for holes": {"bar": "missed, with an error in a change of 0.63 eV, where 0.5 was allowed and predicting no change gives 1.03", "least_change_taken_as_resolved": "0.65 eV"}}, "failed": {"barrier for electrons": "an error in a change of 1.63 eV, against a bar of 0.50 and 1.60 for predicting no change"}}, "known_limit": "Against 12 measured cases on GaN and SiC, ten of this method's conduction edges were within about 0.8 eV, as often high as low. MgO's was about 3 eV too low, and that of an oxide of Al and Ti 1.5 eV too high. So a change in the barrier for electrons between insulators was no better than predicting none.", "caveats": ["By our own rule, a cell is partly crystallised if its cations' strongest Bragg peak is over half a perfect crystal's. Glassy ones have 0.15 to 0.4 of it, and some lie between.", "The hybrid's gaps of these glasses can miss those of real films by about 2 eV either way. Silica's is 9.9 eV against a measured 8.9 (Afanas'ev and Stesmans, 2000), and MgO's barriers on GaN are 2.3 eV for holes and 0.1 for electrons, against a measured 1.2 and 2.8 (Supardan and colleagues, 2019)."], "quench_ps": 14.1, "partly_crystallised": false, "density_g_cm3": 3.353, "optical_permittivity_zz": 4.654, "gap_ev": {"r2scan": 2.773, "hse06": 3.822, "dielectric_dependent_pbe0": 4.271, "dielectric_dependent_pbe0_with_vibrations": 4.322}, "cations": {"Be": {"anions_around": 3.667, "median_bond_angstrom": 1.627}, "Ti": {"anions_around": 5.519, "median_bond_angstrom": 1.933}}, "largest_force_left_ev_angstrom": 0.048, "structure_from_learned_potential": {"lattice_angstrom": [[10.865, 0.0, 0.0], [0.0, 10.865, 0.0], [0.0, 0.0, 10.865]], "sites_fractional": [["Be", 0.9752, 0.271, 0.9795], ["O", 0.9077, 0.7571, 0.8425], ["O", 0.9615, 0.6321, 0.0587], ["O", 0.3221, 0.9755, 0.2984], ["O", 0.3142, 0.7771, 0.9068], ["O", 0.6864, 0.5581, 0.6954], ["Be", 0.92, 0.5297, 0.5463], ["Be", 0.7767, 0.574, 0.3404], ["O", 0.1457, 0.0161, 0.463], ["Ti", 0.8473, 0.3088, 0.4596], ["O", 0.4567, 0.5452, 0.8771], ["O", 0.9112, 0.3782, 0.0698], ["Ti", 0.2599, 0.1699, 0.9347], ["Ti", 0.4971, 0.5196, 0.6959], ["O", 0.6068, 0.8078, 0.5861], ["O", 0.482, 0.9132, 0.7958], ["O", 0.9243, 0.2793, 0.8364], ["Ti", 0.1297, 0.0317, 0.6413], ["O", 0.8582, 0.0431, 0.8734], ["O", 0.1155, 0.6754, 0.2495], ["Ti", 0.0137, 0.0342, 0.3559], ["Be", 0.4267, 0.4157, 0.9441], ["O", 0.2319, 0.125, 0.7646], ["O", 0.0712, 0.5452, 0.4973], ["Be", 0.5603, 0.2991, 0.3264], ["Ti", 0.2786, 0.8937, 0.4608], ["O", 0.9218, 0.1656, 0.0815], ["N", 0.0778, 0.9454, 0.2191], ["O", 0.8953, 0.6572, 0.6143], ["O", 0.1806, 0.7594, 0.4819], ["O", 0.6761, 0.9871, 0.4271], ["O", 0.5393, 0.7642, 0.9995], ["O", 0.1309, 0.3808, 0.7593], ["O", 0.3226, 0.2108, 0.1263], ["Ti", 0.5901, 0.2377, 0.6091], ["Ti", 0.6919, 0.6476, 0.548], ["O", 0.1672, 0.5262, 0.9491], ["O", 0.203, 0.4086, 0.2741], ["O", 0.742, 0.8941, 0.0009], ["Be", 0.6642, 0.9549, 0.5762], ["Be", 0.116, 0.3019, 0.3207], ["O", 0.3714, 0.7598, 0.1579], ["Ti", 0.4191, 0.0616, 0.7217], ["O", 0.7919, 0.9553, 0.6601], ["N", 0.043, 0.8848, 0.6557], ["O", 0.7527, 0.7065, 0.395], ["Ti", 0.7135, 0.1246, 0.3264], ["Be", 0.4816, 0.7328, 0.5379], ["O", 0.3519, 0.4641, 0.6436], ["O", 0.872, 0.8004, 0.2075], ["Be", 0.1819, 0.3893, 0.8973], ["Ti", 0.2136, 0.051, 0.1868], ["Ti", 0.8684, 0.1553, 0.7361], ["Ti", 0.4551, 0.861, 0.2489], ["O", 0.73, 0.5647, 0.9452], ["Be", 0.3031, 0.7197, 0.7651], ["N", 0.9864, 0.1137, 0.6284], ["O", 0.7849, 0.2876, 0.2747], ["Ti", 0.8338, 0.526, 0.0717], ["Ti", 0.0286, 0.7789, 0.1554], ["Be", 0.6453, 0.8224, 0.0772], ["O", 0.3224, 0.3365, 0.884], ["Ti", 0.0635, 0.7249, 0.613], ["O", 0.8022, 0.4945, 0.4558], ["O", 0.7795, 0.0201, 0.2152], ["O", 0.8716, 0.1428, 0.4129], ["O", 0.5636, 0.3658, 0.7121], ["O", 0.9116, 0.9136, 0.4352], ["O", 0.466, 0.4027, 0.3168], ["O", 0.947, 0.5253, 0.8242], ["N", 0.541, 0.5835, 0.5116], ["O", 0.334, 0.586, 0.3829], ["O", 0.3644, 0.5183, 0.0958], ["O", 0.4897, 0.9879, 0.1122], ["O", 0.1182, 0.1683, 0.2757], ["O", 0.5628, 0.1823, 0.2443], ["Ti", 0.7733, 0.8598, 0.3256], ["O", 0.1229, 0.2662, 0.972], ["Ti", 0.798, 0.0601, 0.0378], ["Ti", 0.1782, 0.5737, 0.3633], ["Ti", 0.4116, 0.6625, 0.0042], ["O", 0.6735, 0.1611, 0.0163], ["O", 0.1844, 0.3102, 0.5321], ["Ti", 0.0602, 0.6337, 0.9059], ["Ti", 0.3528, 0.3815, 0.1852], ["O", 0.4286, 0.8134, 0.4216], ["O", 0.6226, 0.8237, 0.2217], ["O", 0.7546, 0.5447, 0.2097], ["O", 0.9994, 0.3441, 0.3928], ["O", 0.944, 0.3947, 0.6079], ["O", 0.0932, 0.7939, 0.9944], ["O", 0.679, 0.7688, 0.7972], ["Be", 0.0647, 0.3909, 0.5216], ["Be", 0.9835, 0.391, 0.7551], ["O", 0.3161, 0.9566, 0.6127], ["O", 0.1635, 0.6819, 0.7465], ["Ti", 0.7998, 0.8791, 0.829], ["N", 0.2495, 0.9975, 0.0099], ["Be", 0.8684, 0.278, 0.1607], ["O", 0.498, 0.3411, 0.0495], ["Be", 0.4524, 0.5181, 0.4086], ["Be", 0.9182, 0.954, 0.586], ["Ti", 0.4235, 0.9437, 0.9624], ["Be", 0.5473, 0.7999, 0.7306], ["N", 0.4378, 0.1105, 0.9056], ["O", 0.4095, 0.2122, 0.6322], ["O", 0.7632, 0.2353, 0.6267], ["O", 0.631, 0.2683, 0.4466], ["Be", 0.2078, 0.8613, 0.9689], ["Ti", 0.2644, 0.3214, 0.6716], ["O", 0.4265, 0.7094, 0.6873], ["Ti", 0.5134, 0.1768, 0.0697], ["Ti", 0.7982, 0.6195, 0.806], ["O", 0.5776, 0.0646, 0.6419]]}, "structure_after_r2scan": {"lattice_angstrom": [[10.876, -0.037, 0.137], [-0.037, 11.013, -0.278], [0.137, -0.278, 10.539]], "sites_fractional": [["Be", 0.9827, 0.2745, 0.9767], ["O", 0.9058, 0.7426, 0.8528], ["O", 0.97, 0.6256, 0.0675], ["O", 0.3339, 0.9844, 0.3147], ["O", 0.3134, 0.7813, 0.9077], ["O", 0.6877, 0.5364, 0.6882], ["Be", 0.916, 0.5292, 0.5431], ["Be", 0.7659, 0.5852, 0.3446], ["O", 0.1518, 0.0132, 0.4813], ["Ti", 0.8564, 0.3292, 0.4208], ["O", 0.4467, 0.5413, 0.8698], ["O", 0.909, 0.3803, 0.065], ["Ti", 0.2585, 0.1713, 0.9475], ["Ti", 0.5102, 0.5248, 0.6944], ["O", 0.5913, 0.823, 0.582], ["O", 0.4856, 0.9132, 0.8002], ["O", 0.9351, 0.2758, 0.8317], ["Ti", 0.1136, 0.0195, 0.6589], ["O", 0.8789, 0.0301, 0.8701], ["O", 0.1277, 0.6789, 0.2503], ["Ti", 0.0186, 0.0467, 0.3781], ["Be", 0.4534, 0.3858, 0.8873], ["O", 0.2193, 0.0969, 0.7832], ["O", 0.0682, 0.5474, 0.4985], ["Be", 0.5482, 0.2952, 0.3446], ["Ti", 0.2756, 0.887, 0.4644], ["O", 0.9237, 0.1682, 0.0749], ["N", 0.0856, 0.9469, 0.2378], ["O", 0.8874, 0.6526, 0.6183], ["O", 0.1669, 0.7633, 0.4858], ["O", 0.6681, 0.9915, 0.4248], ["O", 0.5397, 0.7564, 0.989], ["O", 0.1377, 0.3809, 0.7415], ["O", 0.3282, 0.212, 0.1272], ["Ti", 0.5794, 0.2367, 0.6312], ["Ti", 0.6944, 0.6721, 0.5675], ["O", 0.1825, 0.5296, 0.9432], ["O", 0.2158, 0.4106, 0.2667], ["O", 0.7379, 0.893, 0.9824], ["Be", 0.6502, 0.9606, 0.5772], ["Be", 0.1472, 0.3036, 0.3429], ["O", 0.3637, 0.7851, 0.1486], ["Ti", 0.4058, 0.0514, 0.7272], ["O", 0.7773, 0.9596, 0.6594], ["N", 0.0119, 0.8793, 0.6693], ["O", 0.7536, 0.7184, 0.4052], ["Ti", 0.7078, 0.1265, 0.3322], ["Be", 0.4811, 0.7342, 0.5298], ["O", 0.3878, 0.4473, 0.5921], ["O", 0.8741, 0.8061, 0.1999], ["Be", 0.1906, 0.3887, 0.8864], ["Ti", 0.2232, 0.0493, 0.2019], ["Ti", 0.864, 0.149, 0.7432], ["Ti", 0.4588, 0.8687, 0.2495], ["O", 0.7299, 0.5641, 0.9452], ["Be", 0.3022, 0.724, 0.7655], ["N", 0.9784, 0.105, 0.6195], ["O", 0.78, 0.295, 0.2663], ["Ti", 0.835, 0.5278, 0.0716], ["Ti", 0.0374, 0.7829, 0.1661], ["Be", 0.6458, 0.8183, 0.0638], ["O", 0.3222, 0.3275, 0.8585], ["Ti", 0.0572, 0.724, 0.6185], ["O", 0.8098, 0.5004, 0.4443], ["O", 0.7738, 0.0233, 0.2102], ["O", 0.8662, 0.1558, 0.4118], ["O", 0.539, 0.3625, 0.7543], ["O", 0.906, 0.9237, 0.4318], ["O", 0.4612, 0.4006, 0.3305], ["O", 0.9535, 0.5178, 0.824], ["N", 0.5523, 0.5958, 0.5145], ["O", 0.3276, 0.5864, 0.4092], ["O", 0.3853, 0.5423, 0.1232], ["O", 0.4981, 0.9926, 0.1111], ["O", 0.1311, 0.1675, 0.2953], ["O", 0.5648, 0.1884, 0.2454], ["Ti", 0.7705, 0.8628, 0.3211], ["O", 0.1288, 0.2805, 0.9722], ["Ti", 0.7999, 0.0581, 0.0341], ["Ti", 0.1804, 0.569, 0.3589], ["Ti", 0.4089, 0.658, 0.0037], ["O", 0.6781, 0.1563, 0.0028], ["O", 0.1859, 0.3211, 0.5003], ["Ti", 0.065, 0.6279, 0.9109], ["Ti", 0.3707, 0.3928, 0.1813], ["O", 0.4242, 0.807, 0.4157], ["O", 0.6255, 0.8239, 0.2137], ["O", 0.7463, 0.5533, 0.2091], ["O", 0.0079, 0.3555, 0.3675], ["O", 0.9397, 0.3926, 0.5995], ["O", 0.093, 0.7941, 0.9987], ["O", 0.6894, 0.7527, 0.763], ["Be", 0.0637, 0.4001, 0.5167], ["Be", 0.9883, 0.3861, 0.7463], ["O", 0.3084, 0.9321, 0.628], ["O", 0.1626, 0.6863, 0.746], ["Ti", 0.814, 0.8705, 0.8158], ["N", 0.2488, 0.9983, 0.0193], ["Be", 0.8671, 0.2808, 0.1507], ["O", 0.4934, 0.3411, 0.0315], ["Be", 0.4351, 0.5055, 0.45], ["Be", 0.9048, 0.9554, 0.5834], ["Ti", 0.4205, 0.9382, 0.9694], ["Be", 0.5447, 0.8007, 0.7287], ["N", 0.4332, 0.1099, 0.9065], ["O", 0.3876, 0.2003, 0.6335], ["O", 0.7348, 0.2241, 0.6754], ["O", 0.6231, 0.2674, 0.4635], ["Be", 0.2069, 0.8628, 0.9719], ["Ti", 0.276, 0.3291, 0.6464], ["O", 0.4275, 0.7024, 0.6905], ["Ti", 0.5155, 0.1791, 0.0625], ["Ti", 0.803, 0.6058, 0.8017], ["O", 0.5583, 0.0655, 0.6381]]}, "run_times": ["r²SCAN and HSE06 on the channel's crystal in our DFT code (4 atoms): 11 s on 16 vCPUs (Intel Xeon).", "melt, quench and vibrations of the glass with PET-MAD, 6 runs (114 atoms): 1,135 to 1,305 s each on 4 vCPUs (Intel Xeon).", "r²SCAN relaxation of the glass in our DFT code, 6 runs (114 atoms): 187 to 464 s each on 16 vCPUs (AMD EPYC).", "levels of the glass in our DFT code, once with HSE06 and twice with dielectric-dependent PBE0, 6 runs (114 atoms): 283 to 493 s each on 16 vCPUs (AMD EPYC, Intel Xeon).", "melt and quench of the insulator on the channel with PET-MAD, 10 runs (303 atoms): 964 to 3,722 s each on 16 vCPUs (AMD EPYC, Intel Xeon).", "r²SCAN relaxation of the stack in our DFT code, 10 runs (393 atoms): 334 to 691 s each on 16 vCPUs (AMD EPYC, Intel Xeon)."]}